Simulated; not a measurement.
{"series": "recombinative desorption, as the site changes (reaction: H* + H* → H₂(g); crystal: Si; face: (001)-2×1; cover of the other sites: none; a guest atom: with one Sb atom in the nearest like top site that isn't bonded to the site)", "what_changes": "the site", "about": "These values are gathered from the members' own records, and the series may have further members that aren't given here. A pair of members is compared in the methods that have both. The methods disagree on it if two put it in opposite orders, each by more than any stated margin, and it's otherwise too close to tell if one is within that margin. Signs are counted likewise. A percentage is null where the mean size is within the margin. Agreement between methods doesn't show that they're right.", "quantities": [{"quantity": "the barrier from the lowest earlier minimum on the surface to the saddle, in eV", "methods_and_checks": ["Plane-wave PAW DFT on slabs in the DFT code, with no zero-point terms. A learned potential proposed the structures, r²SCAN+rVV10 converged them, and any other method is a single point on those. This sort of step missed our check against measurements. Against 6 measured barriers to the desorption of H₂ from Si, Ge and diamond, and of HCl and HBr from Ge, with zero-point terms added and the lowest of our mechanisms for each, r²SCAN+rVV10 was off by 0.33 eV on average (15% of their mean size), and too high in 4. On the same structures the error was 0.34 eV (15%) in HSE06-D3(BJ), 0.43 eV (19%) in rev-vdW-DF2, 0.49 eV (21%) in RPBE. Of 8 differences over 0.3 eV between those cases, r²SCAN+rVV10 had the right sign in 8, and was off by 0.63 eV (39%) on average. Most of the references rest on desorption peaks with an assumed prefactor, and are uncertain by about 15%. The largest misses, on diamond, are each for one mechanism. RPBE has no dispersion term, so can put a state that dispersion binds, as it does a large adsorbed molecule, far too high. The methods' agreement is therefore also counted without it."], "members": [{"member": "at neighbouring atoms of two dimers in one row (Si–H and Si–H)", "note": "Its own record lists a doubt. In one of its states a bare dimer is flat, and the methods disagree on what that costs.", "r²SCAN+rVV10": 2.28, "HSE06-D3(BJ)": 2.25, "rev-vdW-DF2": 2.04, "RPBE": 2.08}, {"member": "at the two atoms of one dimer (Si–H and Si–H)", "note": "Its own record lists a doubt. ", "r²SCAN+rVV10": 2.59, "HSE06-D3(BJ)": 2.54, "rev-vdW-DF2": 2.42, "RPBE": 2.43}], "agreement": {"margin": 0.03, "all methods but RPBE": {"on_each_member's_sign": {"agree": 2, "disagree": 0}, "on_each_pair's_order": {"agree": 1, "disagree": 0}}, "all methods": {"on_each_member's_sign": {"agree": 2, "disagree": 0}, "on_each_pair's_order": {"agree": 1, "disagree": 0}}, "HSE06-D3(BJ) against r²SCAN+rVV10": {"on_each_member's_sign": {"agree": 2, "disagree": 0}, "on_each_pair's_order": {"agree": 1, "disagree": 0}, "mean_difference": -0.04, "mean_absolute_difference_as_percent_of_the_mean_size": 1.6, "mean_absolute_difference_in_changes_between_members_as_percent_of_their_mean_size": 6.5}, "rev-vdW-DF2 against r²SCAN+rVV10": {"on_each_member's_sign": {"agree": 2, "disagree": 0}, "on_each_pair's_order": {"agree": 1, "disagree": 0}, "mean_difference": -0.205, "mean_absolute_difference_as_percent_of_the_mean_size": 8.4, "mean_absolute_difference_in_changes_between_members_as_percent_of_their_mean_size": 22.6}, "RPBE against r²SCAN+rVV10": {"on_each_member's_sign": {"agree": 2, "disagree": 0}, "on_each_pair's_order": {"agree": 1, "disagree": 0}, "mean_difference": -0.18, "mean_absolute_difference_as_percent_of_the_mean_size": 7.4, "mean_absolute_difference_in_changes_between_members_as_percent_of_their_mean_size": 12.9}}}, {"quantity": "the largest rise on the whole way from the reactants to the products, any desorption included, in eV", "methods_and_checks": ["Plane-wave PAW DFT on slabs in the DFT code, with no zero-point terms. A learned potential proposed the structures, r²SCAN+rVV10 converged them, and any other method is a single point on those. This sort of step missed our check against measurements. Against 6 measured barriers to the desorption of H₂ from Si, Ge and diamond, and of HCl and HBr from Ge, with zero-point terms added and the lowest of our mechanisms for each, r²SCAN+rVV10 was off by 0.33 eV on average (15% of their mean size), and too high in 4. On the same structures the error was 0.34 eV (15%) in HSE06-D3(BJ), 0.43 eV (19%) in rev-vdW-DF2, 0.49 eV (21%) in RPBE. Of 8 differences over 0.3 eV between those cases, r²SCAN+rVV10 had the right sign in 8, and was off by 0.63 eV (39%) on average. Most of the references rest on desorption peaks with an assumed prefactor, and are uncertain by about 15%. The largest misses, on diamond, are each for one mechanism. RPBE has no dispersion term, so can put a state that dispersion binds, as it does a large adsorbed molecule, far too high. The methods' agreement is therefore also counted without it."], "members": [{"member": "at neighbouring atoms of two dimers in one row (Si–H and Si–H)", "note": "Its own record lists a doubt. In one of its states a bare dimer is flat, and the methods disagree on what that costs.", "r²SCAN+rVV10": 2.28, "HSE06-D3(BJ)": 2.25, "rev-vdW-DF2": 2.04, "RPBE": 2.08}, {"member": "at the two atoms of one dimer (Si–H and Si–H)", "note": "Its own record lists a doubt. ", "r²SCAN+rVV10": 2.59, "HSE06-D3(BJ)": 2.54, "rev-vdW-DF2": 2.42, "RPBE": 2.43}], "agreement": {"margin": 0.03, "all methods but RPBE": {"on_each_member's_sign": {"agree": 2, "disagree": 0}, "on_each_pair's_order": {"agree": 1, "disagree": 0}}, "all methods": {"on_each_member's_sign": {"agree": 2, "disagree": 0}, "on_each_pair's_order": {"agree": 1, "disagree": 0}}, "HSE06-D3(BJ) against r²SCAN+rVV10": {"on_each_member's_sign": {"agree": 2, "disagree": 0}, "on_each_pair's_order": {"agree": 1, "disagree": 0}, "mean_difference": -0.04, "mean_absolute_difference_as_percent_of_the_mean_size": 1.6, "mean_absolute_difference_in_changes_between_members_as_percent_of_their_mean_size": 6.5}, "rev-vdW-DF2 against r²SCAN+rVV10": {"on_each_member's_sign": {"agree": 2, "disagree": 0}, "on_each_pair's_order": {"agree": 1, "disagree": 0}, "mean_difference": -0.205, "mean_absolute_difference_as_percent_of_the_mean_size": 8.4, "mean_absolute_difference_in_changes_between_members_as_percent_of_their_mean_size": 22.6}, "RPBE against r²SCAN+rVV10": {"on_each_member's_sign": {"agree": 2, "disagree": 0}, "on_each_pair's_order": {"agree": 1, "disagree": 0}, "mean_difference": -0.18, "mean_absolute_difference_as_percent_of_the_mean_size": 7.4, "mean_absolute_difference_in_changes_between_members_as_percent_of_their_mean_size": 12.9}}}, {"quantity": "the reaction energy, in eV", "methods_and_checks": ["Plane-wave PAW DFT on slabs in the DFT code, with no zero-point terms. A learned potential proposed the structures, r²SCAN+rVV10 converged them, and any other method is a single point on those. This sort of step missed our check against measurements. Against 6 measured barriers to the desorption of H₂ from Si, Ge and diamond, and of HCl and HBr from Ge, with zero-point terms added and the lowest of our mechanisms for each, r²SCAN+rVV10 was off by 0.33 eV on average (15% of their mean size), and too high in 4. On the same structures the error was 0.34 eV (15%) in HSE06-D3(BJ), 0.43 eV (19%) in rev-vdW-DF2, 0.49 eV (21%) in RPBE. Of 8 differences over 0.3 eV between those cases, r²SCAN+rVV10 had the right sign in 8, and was off by 0.63 eV (39%) on average. Most of the references rest on desorption peaks with an assumed prefactor, and are uncertain by about 15%. The largest misses, on diamond, are each for one mechanism. RPBE has no dispersion term, so can put a state that dispersion binds, as it does a large adsorbed molecule, far too high. The methods' agreement is therefore also counted without it."], "members": [{"member": "at neighbouring atoms of two dimers in one row (Si–H and Si–H)", "note": "Its own record lists a doubt. In one of its states a bare dimer is flat, and the methods disagree on what that costs.", "r²SCAN+rVV10": 2.03, "HSE06-D3(BJ)": 1.94, "rev-vdW-DF2": 1.58, "RPBE": 1.45}, {"member": "at the two atoms of one dimer (Si–H and Si–H)", "note": "Its own record lists a doubt.", "r²SCAN+rVV10": 2.13, "HSE06-D3(BJ)": 2.1, "rev-vdW-DF2": 1.86, "RPBE": 1.72}], "agreement": {"margin": 0.03, "all methods but RPBE": {"on_each_member's_sign": {"agree": 2, "disagree": 0}, "on_each_pair's_order": {"agree": 1, "disagree": 0}}, "all methods": {"on_each_member's_sign": {"agree": 2, "disagree": 0}, "on_each_pair's_order": {"agree": 1, "disagree": 0}}, "HSE06-D3(BJ) against r²SCAN+rVV10": {"on_each_member's_sign": {"agree": 2, "disagree": 0}, "on_each_pair's_order": {"agree": 1, "disagree": 0}, "mean_difference": -0.06, "mean_absolute_difference_as_percent_of_the_mean_size": 2.9, "mean_absolute_difference_in_changes_between_members_as_percent_of_their_mean_size": 60.0}, "rev-vdW-DF2 against r²SCAN+rVV10": {"on_each_member's_sign": {"agree": 2, "disagree": 0}, "on_each_pair's_order": {"agree": 1, "disagree": 0}, "mean_difference": -0.36, "mean_absolute_difference_as_percent_of_the_mean_size": 17.3, "mean_absolute_difference_in_changes_between_members_as_percent_of_their_mean_size": 180.0}, "RPBE against r²SCAN+rVV10": {"on_each_member's_sign": {"agree": 2, "disagree": 0}, "on_each_pair's_order": {"agree": 1, "disagree": 0}, "mean_difference": -0.495, "mean_absolute_difference_as_percent_of_the_mean_size": 23.8, "mean_absolute_difference_in_changes_between_members_as_percent_of_their_mean_size": 170.0}}}]}